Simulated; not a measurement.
{"formula": "CoBi3", "space_group": "P2_1/c", "property": "magnetic moments under pressure", "method": {"name": "r²SCAN+rVV10, from cells of slightly less and more volume with the shape and atoms relaxed, at 0 K", "program": "dft", "known_error": "In our tests of r²SCAN on three strongly magnetic metals, the net moment's fall with pressure was within 12% of the measured one in two of them, but three times too small in YFe₂, and in 29 crystals whose d ln m/d ln V was 1 or more, another meta-GGA found no magnetic order in half, and typically differed by a factor of two in the rest."}, "notes": ["The values leave out spin–orbit coupling.", "The remaining notes are on the crystal's structure and ground state.", "r²SCAN puts the magnetic metals Cr, Fe and Co too low in energy beside many of their compounds, so one that has been made can seem unstable, most of all where that element is among its competing phases.", "r²SCAN+rVV10 can give a metal moments that are too large, or that the real one lacks, and can choose the wrong order."], "caution": "Some of these results are doubtful; see the notes after them.", "structure": {"cell": {"a": 4.038, "b": 11.816, "c": 8.839, "beta": 94.97}, "sites": [["Co", "4e", 0.2347, 0.0223, 0.4116], ["Bi", "4e", 0.1738, 0.0971, 0.1273], ["Bi", "4e", 0.2598, 0.673, 0.0831], ["Bi", "4e", 0.2878, 0.0981, 0.7053]], "relaxed_in": "r²SCAN+rVV10", "starting_structure": "a calculated one from the Materials Project"}, "values": {"log_moment_slope_with_log_volume": null, "hydrostatic_bulk_modulus_GPa": null}, "ground_state": {"method": "r²SCAN+rVV10", "program": "dft", "energy_above_hull_meV_per_atom": 133, "magnetic_order": "antiferromagnetic"}, "notes_on_the_results": {"notes": ["Under pressure the cell's shape doesn't follow smoothly, so the numbers that follow may be far off, and don't count as results. With 2% less and more volume (steps of 0.02 in ln V), and the shape and atoms relaxed, in the same magnetic order, the pressure changes by +0.83 and −0.69 GPa, which is a bulk modulus of 38.0 GPa. Each 1% of volume changes a by 0.20%, b by 0.36% and c by 0.43%, and the angles too. The integral of the spin density's size, which is 0.23 μB per atom, changes by −11.62% when squeezed and by +9.75% when stretched, so d ln m/d ln V is 5.34.", "The remaining notes are on the crystal's structure and ground state.", "The crystal's relaxation began in space group Pnma with 16 atoms in the primitive cell, and didn't keep that symmetry.", "Another structure of this formula, one built by analogy with a form of CoSb₃, in space group Im-3, lies 12 meV per atom below the crystal."]}, "run_times": {"this_property": ["r²SCAN+rVV10 relaxation in a fixed cell, 9 runs (32 atoms, 108 k-points, spin-polarised): from 2.3 min (4 steps) to 4.9 min (5 steps) on 16 vCPUs (AMD EPYC), summing to 32 min."]}}